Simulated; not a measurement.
{"formula": "Mg(H2PO4)2·4H2O", "space_group": "P-1", "property": "spin–orbit splittings at the band edges", "method": {"name": "r²SCAN with spin–orbit coupling", "program": "dft", "known_error": "In our tests on 11 semiconductors with no atom heavier than tellurium, r²SCAN's split-off energies were typically 5% under the measured ones (in Carrier and Wei, arXiv:cond-mat/0403409), while its gaps are usually too narrow, and its spin splittings have had only one test against measurement (Sakano et al., arXiv:1205.3005)."}, "notes": ["The bands, and so the gap, were made self-consistent with spin–orbit coupling, with no atom moved.", "The crystal has an inversion, which with time reversal keeps every level twofold, so no band's spins are split.", "Coordinates of k are in the reciprocal axes of the conventional cell.", "The remaining notes are on the crystal's structure and ground state.", "The gap in r²SCAN+rVV10 is typically 20 to 30% too narrow, by our tests."], "structure": {"cell": {"a": 7.491, "b": 7.688, "c": 9.025, "alpha": 67.37, "beta": 85.49, "gamma": 73.72}, "sites": [["Mg", "2i", 0.1446, 0.2314, 0.2952], ["H", "2i", 0.0058, 0.3273, 0.7962], ["H", "2i", 0.1783, 0.7369, 0.8727], ["H", "2i", 0.172, 0.6287, 0.5089], ["H", "2i", 0.2128, 0.8705, 0.0955], ["H", "2i", 0.3227, -0.0072, 0.8537], ["H", "2i", 0.3017, 0.0424, 0.0686], ["H", "2i", 0.3228, 0.4434, 0.3853], ["H", "2i", 0.3369, 0.8287, 0.4341], ["H", "2i", 0.3612, 0.5018, 0.5997], ["H", "2i", 0.4059, 0.4265, 0.2265], ["H", "2i", 0.4734, 0.9604, 0.3763], ["H", "2i", 0.5126, 0.2561, 0.8683], ["P", "2i", 0.0893, 0.0988, 0.6884], ["P", "2i", 0.2397, 0.4345, 0.9152], ["O", "2i", 0.026, 0.7931, 0.2019], ["O", "2i", 0.0368, 0.9083, 0.7403], ["O", "2i", 0.0562, 0.2297, 0.5145], ["O", "2i", 0.0652, 0.5016, 0.8109], ["O", "2i", 0.2537, 0.2616, 0.0716], ["O", "2i", 0.2634, 0.6126, 0.9491], ["O", "2i", 0.3009, 0.0554, 0.7342], ["O", "2i", 0.3061, 0.5857, 0.4928], ["O", "2i", 0.3213, 0.9189, 0.0497], ["O", "2i", 0.3362, 0.3666, 0.317], ["O", "2i", 0.3434, 0.9644, 0.3965], ["O", "2i", 0.4107, 0.3799, 0.8115]], "relaxed_in": "r²SCAN+rVV10", "starting_structure": "a measured one from the Crystallography Open Database"}, "values": {"r²SCAN_gap_without_the_coupling_eV": 6.37, "r²SCAN_gap_with_the_coupling_eV": 6.37, "valence_top_at": "near k = (0.5, 0.33, −0.08)", "conduction_bottom_at": "Γ", "valence_spin_splitting_meV": 0, "valence_spin_splitting_coefficient_α_eV_Å": 0, "conduction_spin_splitting_meV": 0, "conduction_spin_splitting_coefficient_α_eV_Å": 0}, "ground_state": {"method": "r²SCAN+rVV10", "program": "dft", "energy_above_hull_meV_per_atom": 0, "magnetic_order": "none"}, "notes_on_the_results": {"notes": ["Without the coupling, neither edge is a threefold level that lies clear of the other bands, so no split-off energy is given.", "The remaining notes are on the crystal's structure and ground state.", "Its volume ends 5% smaller than in the measured structure from which it began. The calculation leaves out thermal and zero-point expansion."]}, "run_times": {"this_property": ["r²SCAN single point, 2 runs (54 atoms): 11 s (3×3×3 k-mesh) and 24 s (100 k-points) on 16 vCPUs (AMD EPYC).", "r²SCAN single point with band energies, 2 runs (54 atoms, 3×3×3 k-mesh): 20 s (bands at 30 k-points) and 24 s (bands at 107 k-points) on 16 vCPUs (AMD EPYC).", "r²SCAN+SOC single point with band energies (54 atoms, 3×3×3 k-mesh, with a search for the band edges over many further k-points): 25 s on 16 vCPUs (AMD EPYC).", "Together these used 28 vCPU-minutes."]}}